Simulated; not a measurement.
{"series": "N_ad in monolayer MoS₂", "what_changes": "the biaxial strain", "about": "These values are gathered from the members' own records, and the series may have further members that aren't given here. A pair of members is compared in the methods that have both. The methods disagree on it if two put it in opposite orders, each by more than any stated margin, and it's otherwise too close to tell if one is within that margin. Signs are counted likewise. A percentage is null where the mean size is within the margin. Agreement between methods doesn't show that they're right.", "quantities": [{"quantity": "the neutral defect's formation energy, with every element from its own phase, in eV", "methods_and_checks": ["Plane-wave DFT, of single defects or pairs in free-standing monolayers, in cells of 72 to 252 sites at Γ, with no spin–orbit coupling. Each charge's lowest shape and spin was searched for, and charged cells are corrected to a lone defect. HSE06, r²SCAN+rVV10 and rev-vdW-DF2 are relaxed on their own lattices. The screened hybrid, whose exact exchange follows the sheet's screening, is a single point on HSE06's structure. X_Y is X on a site of Y, v a vacancy, ad an adatom and i an interstitial. The levels missed their lab check, by about 15% of the gap against 12 that were measured on substrates, and ordered those no better than chance. HSE06's type of doping was right in 24 of 26 cases. No formation energy was checked against a measurement."], "members": [{"member": "-2%", "note": "At the charge 0 the same atoms were 1.8 eV lower as another defect, in HSE06, which isn't counted.", "HSE06": 4.07, "r²SCAN+rVV10": 3.69, "rev-vdW-DF2": 3.7}, {"member": "0%", "note": "At the charge 0 the same atoms were 1.6 eV lower as another defect, in HSE06, which isn't counted.", "HSE06": 4.04, "r²SCAN+rVV10": 3.67, "rev-vdW-DF2": 3.69}, {"member": "+2%", "note": "At the charge 0 the same atoms were 1.3 eV lower as another defect, in HSE06, which isn't counted.", "HSE06": 3.99, "r²SCAN+rVV10": 3.57, "rev-vdW-DF2": 3.45}, {"member": "+4%", "note": "At the charge 0 the same atoms were 0.6 eV lower as another defect, in HSE06, which isn't counted.", "HSE06": 3.71, "r²SCAN+rVV10": 3.29, "rev-vdW-DF2": 3.19}], "agreement": {"margin": 0.1, "all methods": {"on_each_member's_sign": {"agree": 4, "disagree": 0}, "on_each_pair's_order": {"agree": 3, "disagree": 0, "too_close_to_tell": 3}}, "r²SCAN+rVV10 against HSE06": {"on_each_member's_sign": {"agree": 4, "disagree": 0}, "on_each_pair's_order": {"agree": 3, "disagree": 0, "too_close_to_tell": 3}, "mean_difference": -0.398, "mean_absolute_difference_as_percent_of_the_mean_size": 10.1, "mean_absolute_difference_in_changes_between_members_as_percent_of_their_mean_size": 16.8}, "rev-vdW-DF2 against HSE06": {"on_each_member's_sign": {"agree": 4, "disagree": 0}, "on_each_pair's_order": {"agree": 3, "disagree": 0, "too_close_to_tell": 3}, "mean_difference": -0.445, "mean_absolute_difference_as_percent_of_the_mean_size": 11.3, "mean_absolute_difference_in_changes_between_members_as_percent_of_their_mean_size": 63.7}}}, {"quantity": "the (+1/0) level, in eV above the middle of each method's own gap", "methods_and_checks": ["Plane-wave DFT, of single defects or pairs in free-standing monolayers, in cells of 72 to 252 sites at Γ, with no spin–orbit coupling. Each charge's lowest shape and spin was searched for, and charged cells are corrected to a lone defect. HSE06, r²SCAN+rVV10 and rev-vdW-DF2 are relaxed on their own lattices. The screened hybrid, whose exact exchange follows the sheet's screening, is a single point on HSE06's structure. X_Y is X on a site of Y, v a vacancy, ad an adatom and i an interstitial. The levels missed their lab check, by about 15% of the gap against 12 that were measured on substrates, and ordered those no better than chance. HSE06's type of doping was right in 24 of 26 cases. No formation energy was checked against a measurement."], "members": [{"member": "-2%", "note": "HSE06's gap is 2.50 eV. At the charge +1 the same atoms were 1.4 eV lower as another defect, in r²SCAN+rVV10's rough search, which isn't counted. At the charge 0 the same atoms were 1.8 eV lower as another defect, in HSE06, which isn't counted.", "HSE06": -1.18, "screened hybrid": -1.17, "r²SCAN+rVV10": -1.14, "rev-vdW-DF2": -1.06}, {"member": "0%", "note": "HSE06's gap is 2.22 eV. At the charge +1 the same atoms were 1.1 eV lower as another defect, in r²SCAN+rVV10's rough search, which isn't counted. At the charge 0 the same atoms were 1.6 eV lower as another defect, in HSE06, which isn't counted.", "HSE06": -0.73, "screened hybrid": -0.83, "r²SCAN+rVV10": -0.71, "rev-vdW-DF2": -0.53}, {"member": "+2%", "note": "HSE06's gap is 1.75 eV. At the charge +1 the same atoms were 0.8 eV lower as another defect, in r²SCAN+rVV10's rough search, which isn't counted. At the charge 0 the same atoms were 1.3 eV lower as another defect, in HSE06, which isn't counted.", "HSE06": -0.37, "screened hybrid": -0.43, "r²SCAN+rVV10": -0.43, "rev-vdW-DF2": -0.4}, {"member": "+4%", "note": "HSE06's gap is 1.29 eV. At the charge +1 the same atoms were 0.5 eV lower as another defect, in r²SCAN+rVV10's rough search, which isn't counted. At the charge 0 the same atoms were 0.6 eV lower as another defect, in HSE06, which isn't counted.", "HSE06": -0.24, "screened hybrid": -0.31, "r²SCAN+rVV10": -0.32, "rev-vdW-DF2": -0.3}], "agreement": {"margin": 0.1, "all methods": {"on_each_member's_sign": {"agree": 4, "disagree": 0}, "on_each_pair's_order": {"agree": 5, "disagree": 0, "too_close_to_tell": 1}}, "screened hybrid against HSE06": {"on_each_member's_sign": {"agree": 4, "disagree": 0}, "on_each_pair's_order": {"agree": 6, "disagree": 0}, "mean_difference": -0.055, "mean_absolute_difference_as_percent_of_the_mean_size": 9.5, "mean_absolute_difference_in_changes_between_members_as_percent_of_their_mean_size": 10.7}, "r²SCAN+rVV10 against HSE06": {"on_each_member's_sign": {"agree": 4, "disagree": 0}, "on_each_pair's_order": {"agree": 6, "disagree": 0}, "mean_difference": -0.02, "mean_absolute_difference_as_percent_of_the_mean_size": 7.9, "mean_absolute_difference_in_changes_between_members_as_percent_of_their_mean_size": 13.8}, "rev-vdW-DF2 against HSE06": {"on_each_member's_sign": {"agree": 4, "disagree": 0}, "on_each_pair's_order": {"agree": 5, "disagree": 0, "too_close_to_tell": 1}, "mean_difference": 0.0575, "mean_absolute_difference_as_percent_of_the_mean_size": 16.3, "mean_absolute_difference_in_changes_between_members_as_percent_of_their_mean_size": 29.2}}}, {"quantity": "the (0/-1) level, in eV above the middle of each method's own gap", "methods_and_checks": ["Plane-wave DFT, of single defects or pairs in free-standing monolayers, in cells of 72 to 252 sites at Γ, with no spin–orbit coupling. Each charge's lowest shape and spin was searched for, and charged cells are corrected to a lone defect. HSE06, r²SCAN+rVV10 and rev-vdW-DF2 are relaxed on their own lattices. The screened hybrid, whose exact exchange follows the sheet's screening, is a single point on HSE06's structure. X_Y is X on a site of Y, v a vacancy, ad an adatom and i an interstitial. The levels missed their lab check, by about 15% of the gap against 12 that were measured on substrates, and ordered those no better than chance. HSE06's type of doping was right in 24 of 26 cases. No formation energy was checked against a measurement."], "members": [{"member": "-2%", "note": "HSE06's gap is 2.50 eV. At the charge 0 the same atoms were 1.8 eV lower as another defect, in HSE06, which isn't counted.", "HSE06": 0.27, "screened hybrid": 0.25, "r²SCAN+rVV10": 0.22, "rev-vdW-DF2": 0.13}, {"member": "0%", "note": "HSE06's gap is 2.22 eV. At the charge 0 the same atoms were 1.6 eV lower as another defect, in HSE06, which isn't counted.", "HSE06": 0.45, "screened hybrid": 0.42, "r²SCAN+rVV10": 0.36, "rev-vdW-DF2": 0.21}, {"member": "+2%", "note": "HSE06's gap is 1.75 eV. At the charge 0 the same atoms were 1.3 eV lower as another defect, in HSE06, which isn't counted.", "HSE06": 0.53, "screened hybrid": 0.41, "r²SCAN+rVV10": 0.45, "rev-vdW-DF2": 0.46}, {"member": "+4%", "note": "HSE06's gap is 1.29 eV. At the charge 0 the same atoms were 0.6 eV lower as another defect, in HSE06, which isn't counted. At the charge -1 the same atoms were 0.2 eV lower as another defect, in r²SCAN+rVV10's rough search, which isn't counted.", "HSE06": 0.55, "screened hybrid": 0.52, "r²SCAN+rVV10": 0.44, "rev-vdW-DF2": 0.38}], "agreement": {"margin": 0.1, "all methods": {"on_each_member's_sign": {"agree": 4, "disagree": 0}, "on_each_pair's_order": {"agree": 2, "disagree": 0, "too_close_to_tell": 4}}, "screened hybrid against HSE06": {"on_each_member's_sign": {"agree": 4, "disagree": 0}, "on_each_pair's_order": {"agree": 3, "disagree": 0, "too_close_to_tell": 3}, "mean_difference": -0.05, "mean_absolute_difference_as_percent_of_the_mean_size": 11.1, "mean_absolute_difference_in_changes_between_members_as_percent_of_their_mean_size": 32.6}, "r²SCAN+rVV10 against HSE06": {"on_each_member's_sign": {"agree": 4, "disagree": 0}, "on_each_pair's_order": {"agree": 3, "disagree": 0, "too_close_to_tell": 3}, "mean_difference": -0.0825, "mean_absolute_difference_as_percent_of_the_mean_size": 18.3, "mean_absolute_difference_in_changes_between_members_as_percent_of_their_mean_size": 20.7}, "rev-vdW-DF2 against HSE06": {"on_each_member's_sign": {"agree": 4, "disagree": 0}, "on_each_pair's_order": {"agree": 2, "disagree": 0, "too_close_to_tell": 4}, "mean_difference": -0.155, "mean_absolute_difference_as_percent_of_the_mean_size": 34.4, "mean_absolute_difference_in_changes_between_members_as_percent_of_their_mean_size": 58.7}}}]}